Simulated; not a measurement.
{"material": "amorphous C₃₉Si₃₁N₃₀ at 3.157 g/cm³", "nominal_atomic_percent": {"C": 39.0, "N": 30.0, "Si": 31.0}, "how_its_cells_were_made": "Learned potentials (NEPs) cooled 6 melts of about 100 atoms (starting temperature 4200 to 5100 K) at 9.2 to 11 K/ps, at the stated density. Of several coolings of each, the amorphous one of lowest energy was annealed by the learned potential PET-MAD. The amorphous ones were 6 from NEP89. VASP, in r²SCAN+rVV10 without spin, then relaxed each glass's atoms at 0 K. Springs hindered gas molecules from forming while it was hot. The density is an input. So fast a quench leaves far more dangling bonds than a real film has, and the composition may really crystallise or unmix.", "cell": "Number 3 of 6. One cell's values scatter about the glass's.", "atoms_in_the_cell": {"C": 39, "N": 30, "Si": 31}, "structure": {"method": "A learned potential's quench, last relaxed in r²SCAN+rVV10 by our DFT code.", "cubic_cell_side_angstrom": 9.745, "positions_angstrom": {"C": [[7.89, 7.93, 0.94], [1.97, 9.01, 3.13], [9.61, 4.79, 2.66], [3.35, 7.59, 0.34], [8.7, 5.78, 2.01], [6.65, 5.59, 0.44], [9.72, 9.19, 1.3], [1.15, 1.15, 0.18], [7.19, 5.04, 8.89], [7.49, 5.02, 1.58], [1.23, 4.44, 4.97], [4.53, 6.68, 0.23], [7.16, 6.94, 7.18], [2.93, 8.08, 8.64], [6.9, 8.18, 7.91], [0.42, 5.09, 3.86], [8.37, 4.09, 9.29], [6.84, 0.19, 2.7], [2.08, 0.96, 8.88], [2.23, 5.49, 5.72], [4.86, 9.64, 1.12], [5.91, 8.96, 2.0], [2.58, 6.56, 4.65], [8.74, 7.15, 1.82], [1.76, 1.57, 7.68], [6.5, 7.9, 1.13], [5.71, 4.67, 9.4], [8.02, 3.67, 0.98], [1.15, 0.18, 1.15], [4.49, 5.57, 9.07], [5.84, 6.8, 0.69], [1.7, 5.84, 7.16], [3.12, 9.57, 9.06], [7.21, 5.63, 7.55], [8.52, 9.12, 0.52], [9.74, 8.07, 2.1], [1.23, 7.74, 2.7], [3.45, 9.02, 0.81], [2.43, 9.64, 1.82]], "N": [[9.54, 7.23, 5.41], [8.04, 1.16, 7.91], [2.84, 5.38, 1.93], [4.13, 1.13, 6.26], [4.2, 2.87, 1.49], [0.46, 5.05, 7.42], [6.71, 0.67, 5.43], [1.7, 1.68, 4.75], [8.45, 3.18, 6.11], [3.57, 3.71, 7.17], [4.38, 1.39, 3.61], [0.85, 6.5, 9.66], [9.23, 0.05, 4.94], [6.43, 3.25, 3.43], [7.05, 2.56, 0.95], [7.15, 7.89, 4.3], [4.59, 8.64, 4.67], [7.4, 5.33, 4.82], [0.69, 2.4, 7.5], [5.11, 1.86, 8.75], [0.02, 8.59, 7.73], [6.12, 3.01, 6.55], [1.92, 4.06, 9.52], [1.69, 2.88, 2.36], [3.7, 3.96, 4.09], [0.12, 2.05, 0.29], [5.62, 8.53, 8.07], [5.27, 6.1, 3.3], [9.04, 1.89, 3.03], [2.0, 9.02, 5.95]], "Si": [[5.63, 7.8, 3.56], [6.67, 4.96, 3.31], [8.34, 9.29, 8.47], [4.93, 0.19, 9.02], [7.35, 1.85, 2.51], [0.84, 6.76, 4.15], [2.91, 8.34, 4.64], [1.28, 7.41, 8.2], [2.64, 3.81, 1.29], [4.68, 2.45, 7.21], [0.53, 0.77, 3.77], [4.82, 2.96, 3.29], [5.55, 2.93, 0.24], [9.64, 3.03, 1.88], [4.03, 4.9, 5.93], [0.36, 4.93, 9.13], [7.86, 6.86, 5.4], [3.82, 1.11, 2.03], [7.64, 9.52, 4.26], [1.97, 6.72, 1.25], [0.3, 3.66, 6.37], [2.94, 4.79, 8.33], [4.37, 7.27, 7.58], [2.09, 3.15, 4.02], [2.43, 0.95, 6.12], [7.41, 1.83, 6.45], [5.07, 0.53, 4.96], [9.03, 2.41, 8.61], [7.15, 4.33, 6.18], [3.62, 5.63, 3.42], [0.28, 8.74, 6.04]]}}, "density": {"method": "It's an input.", "g_per_cm3": 3.16}, "pressure": {"method": "The static pressure at that density, in r²SCAN+rVV10 by our DFT code.", "known_error": "It was within 1.5 GPa of VASP's in 19 films. It depends on the quench, and isn't a prediction of a deposited film's stress.", "gpa": 8.7}, "thermal_conductivity": {"method": "Calculated by the harmonic theory of Allen and Feldman, in r²SCAN+rVV10 without spin, by our plane-wave PAW DFT code. That relaxed the cell's atoms again at its volume, to 0.003 eV/Å, and found its force constants by perturbation theory, at 500 eV and the k-point (¼, ¼, ¼). They were interpolated to 4×4×4 wavevectors. The long-ranged forces of the Born charges are left out in this cell, where the filled and empty levels at that k-point, which may be a defect's, lie within 0.5 eV, and the levels there are smeared by 0.05 eV. A mode's diffusivity sums its couplings to the others by the heat flux, and we gave that sum's delta function a Gaussian's standard deviation of 2.2 meV, which is four spacings of the lower half of the modes. The modes have Bose–Einstein statistics, and the structure is frozen at every temperature. Anharmonicity, the long free paths of sound waves, any electrons' heat and a film's interfaces are left out.", "known_error": "It failed its check, and can read far too low. For 17 films of silicon nitride, silicon and carbon at room temperature, it gave a median 0.7 of the measured value, and 0.4 to 1.0 for eight in ten. It told them apart no better than one constant does. Hydrogenated silicon came out at a third of the measured value, and a bulk diamond-like carbon at under a tenth. Three carbon films read 0.8 to 1.5 at room temperature, and 0.4 to 0.9 at 100 K.", "cautions": ["Some of these results are doubtful; see the notes after them."], "at_300_k_w_per_m_k": 1.44, "along_x_y_and_z_at_300_k_w_per_m_k": [1.48, 1.56, 1.28], "by_temperature_w_per_m_k": {"100 K": 0.496, "150 K": 0.832, "200 K": 1.1, "250 K": 1.3, "300 K": 1.44, "400 K": 1.64, "500 K": 1.75, "600 K": 1.82}, "notes_on_the_results": {"cautions": ["In this cell, halving or doubling the Gaussian changes the value at 100 K by 22%."]}}, "run_times": ["r²SCAN+rVV10 relaxation, perturbation theory and Allen–Feldman sums in our DFT code (100 atoms): 389 s on 16 vCPUs (AMD EPYC)."]}